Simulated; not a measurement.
{"formula": "ZnMo8O10", "space_group": "I4_1", "property": "effective masses", "method": {"name": "r²SCAN+U without spin–orbit coupling or phonons, as the bare bands' conductivity masses, averaged over each edge's carriers at 300 K", "program": "Our DFT code and BoltzTraP2 26.3.1"}, "notes": ["A carrier's mass is the harmonic mean over directions.", "The distance to the next band is the least at one k-point, among the states within 0.1 eV of the edge.", "The moments are held in their order, which a real crystal may have lost at 300 K. Another order, even of nearly the same energy, can halve or double a heavy mass.", "Values are capped at 50 mₑ. A heavier mass is only rough, and the interpolation's noise can make it far too light.", "These masses can depend strongly on the U, and with the same U two codes differed by a quarter in one of our tests. Real carriers in such a crystal may hop as small polarons, which are left out.", "The remaining notes are on the crystal's structure and ground state.", "In r²SCAN+U, our DFT code puts Mo₂O₃, of which our lists have no measured sample, 0.2 eV per Mo below a mixture of Mo and MoO₂, with the metal at its fitted energy. VASP, whose U acts on other orbitals, puts it 0.1 eV above. So the energy of a reaction in which trivalent Mo changes its valence is unsure by a few tenths of an eV per Mo, which can bear on the energy above the hull.", "The gap in r²SCAN+U may be too narrow, but a U on Mo or W can also open a gap in a crystal that is really a metal.", "r²SCAN+U can choose the wrong magnetic order, or give one to a crystal that really has none.", "With a U, an order of the d orbitals can distort a crystal far more than it really does."], "caution": "Some of these results are doubtful; see the notes after them.", "values": {"electron_mass_mₑ": 6.5, "electron_masses_by_direction_mₑ": {"in the ab plane": 4.5, "along c": 49}, "electron_density_of_states_mass_mₑ": 13, "effective_density_of_conduction_states_at_300_K_per_cm3": 1.1e+21, "distance_to_the_next_conduction_band_of_its_spin_eV": 0.0, "hole_mass_mₑ": 1.0, "hole_masses_by_direction_mₑ": {"in the ab plane": 0.69, "along c": "over 50"}, "hole_density_of_states_mass_mₑ": 3.9, "effective_density_of_valence_states_at_300_K_per_cm3": 1.9e+20, "distance_to_the_next_valence_band_of_its_spin_eV": 0.0}, "structure": {"cell": {"a": 6.172, "c": 24.722}, "sites": [["Zn", "4a", 0, 0, 0], ["Mo", "8b", 0.0007, 0.2418, 0.7011], ["Mo", "8b", 0.0014, 0.7441, 0.5466], ["Mo", "8b", 0.0043, 0.2513, 0.3783], ["Mo", "8b", 0.0069, 0.7519, 0.8729], ["O", "8b", 0.0002, 0.77, 0.4625], ["O", "8b", 0.0012, 0.7423, 0.9561], ["O", "8b", 0.0011, 0.7499, 0.1272], ["O", "8b", 0.0032, 0.7614, 0.2941], ["O", "8b", 0.0054, 0.2734, 0.7882]], "relaxed_in": "r²SCAN+U (U = 2.7 eV on Mo)", "starting_structure": "a calculated one from the Open Quantum Materials Database"}, "ground_state": {"method": "r²SCAN+U", "program": "our DFT code", "energy_above_hull_meV_per_atom": 292, "magnetic_order": "antiferromagnetic", "kind_of_order_is_decided_in_this_method": false}, "notes_on_the_results": {"notes": ["Holes: 0.69 mₑ in the ab plane and over 710 along c, with a harmonic mean of 1.03. Their density-of-states mass, with all bands and valleys, is 3.85 mₑ. Four bands of one spin meet at the edge, to within 5 meV.", "The magnetic cell is twice as large as the crystal's primitive cell. That folds the bands, so the next band can be the same one, brought from another wavevector.", "The remaining notes are on the crystal's structure and ground state.", "The crystal's structure is within 0.1 Å of space group I4_1md.", "The crystal's relaxation began in space group I4_1md with 38 atoms in the primitive cell, and didn't keep that symmetry.", "Another structure of this formula, one from the Materials Project in space group Fddd, which starts out like the crystal and relaxes to a lower minimum that is 4% larger in volume, lies 12 meV per atom below the crystal.", "The lowest calculated mixture of competing phases rests on the fitted energy of Mo, with which that metal's compounds are usually off by 0.1 eV for each of its atoms, and seldom by over 0.3. Alloys and other metal-rich compounds of Mo are left out in r²SCAN+U, and one of them might lower the mixture.", "A U works against bonds between atoms of Mo or W, and favours moments in their place. In this crystal, atoms of Mo or W have moments, and their polyhedra share edges or faces. Not all such neighbours really bond. But if these do, their moments, their couplings and the gap may be false, and a form with shorter bonds may be more stable. An oxide may also seem much more stable than it is: of 36 with such moments, the U lowered the energy above the hull in 28, and by over 100 meV per atom in 11."], "on_the_method": {"known_error": "We have no test on magnets or on bands as narrow as its electrons', whose masses depend strongly on the functional and the U, and whose real carriers often hop as small polarons."}}, "run_times": {"this_property": ["Our DFT code, r²SCAN+U single point with band energies, 11 runs (76 atoms, 36 k-points, spin-polarised): from 68 s (bands at 2 k-points) to 31 min (bands at 160 k-points) on 16 vCPUs (Intel Xeon), summing to 3.1 h.", "BoltzTraP2, band interpolation and Boltzmann transport (76 atoms, 32 bands, 605 irreducible k-points): 10 s on 4 vCPUs (AMD EPYC).", "Together these used 50 vCPU-hours."]}}